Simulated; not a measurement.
{"formula": "La5Ru3Ga2", "space_group": "I2_13", "property": "phonon-limited electrical resistivity", "method": {"name": "Harmonic phonons and their coupling to the electrons by linear response in r²SCAN, without spin–orbit coupling, and then the Boltzmann equation, whose result our own script scales to the converged plasma energy", "program": "dft", "known_error": "In our tests it gave 0.35 to 1.6 times the measured resistivities of 37 compounds, and typically 0.85 times."}, "notes": ["The mesh of phonons stands for a supercell 17 Å wide. The electrons' smearing of 0.4 eV, with which the phonons were calculated, can hide a weak charge-density wave. For the sums over the Fermi surface, the phonons and their coupling were interpolated onto a much denser mesh.", "The mean free path isn't scaled to the converged plasma energy, and its convergence with the mesh for the Fermi surface wasn't checked. With an eighth of the points on the mesh for the Fermi surface, the resistivity comes out within 1%, and the wire's differs by under 1%. The full mesh's density of states is within 3% of the converged one. The phonons' own mesh wasn't refined.", "In our tests on 20 superconductors, λ in r²SCAN was typically 1.5 times the value inferred from experiment."], "caution": "Some of these results are doubtful; see the notes after them.", "values": {"resistivity_300K_microohm_cm": 240, "resistivity_rise_300K_percent_per_K": 0.34, "resistivity_77K_microohm_cm": 51, "resistivity_of_8nm_wire_along_best_of_three_axes_300K_microohm_cm": 270, "current_weighted_mean_free_path_300K_nm": 1.4, "drude_lifetime_300K_fs": 4.9, "electronic_thermal_conductivity_by_wiedemann_franz_300K_W_per_m_K": 3.1, "plasma_energy_eV": 2.1, "root_mean_square_fermi_speed_1e6_m_per_s": 0.24, "states_of_both_spins_at_fermi_level_per_eV_per_atom": 0.7, "electron_phonon_coupling_lambda": 0.77, "transport_electron_phonon_coupling": 0.78, "phonon_energy_below_which_half_of_the_transport_coupling_lies_meV": 9.3, "phonon_energy_below_which_half_of_the_resistivity_at_77K_lies_meV": 8.8}, "structure": {"cell": {"a": 9.902}, "sites": [["La", "8a", 0.1069, 0.1069, 0.1069], ["La", "12b", 0.442, 0, 0.25], ["Ru", "12b", 0.8684, 0, 0.25], ["Ga", "8a", 0.2928, 0.2928, 0.2928]], "relaxed_in": "r²SCAN", "starting_structure": "a calculated one from the Open Quantum Materials Database"}, "ground_state": {"method": "r²SCAN", "program": "dft", "energy_above_hull_meV_per_atom": 0, "magnetic_order": "none"}, "notes_on_the_results": {"notes": ["In μΩ cm, the resistivity is 1207 times the transport coupling, λ_tr, over the square of the plasma energy in eV, times 0.99 for how fully 300 K excites the phonons, and times 1.09 for the rest: the current favours the states that scatter least, and the bands change within kT of the Fermi level. The rise with temperature and the value at 77 K are by Ziman's formula, which at 77 K lay 10 to 80% above the full Boltzmann equation in our tests.", "The mean free path is so short that a real crystal's resistivity would begin to saturate, below the value given. The wire is a square one along an edge of the cubic cell, whose walls scatter every electron diffusely. Wires in other directions may differ: in our two tests on cubic metals, they gave up to 7% more in NiAl, and about twice as much in ReO₃."]}, "run_times": {"this_property": ["r²SCAN single point (20 atoms, 3×3×3 k-mesh): 21 s on 4 vCPUs (Intel Xeon).", "r²SCAN single point (20 atoms, 6×6×6 k-mesh): 29 s on 16 vCPUs (Intel Xeon).", "r²SCAN relaxation (20 atoms, 5×5×5 k-mesh, 2 steps): 11 s on 16 vCPUs (AMD EPYC).", "r²SCAN DFPT electron–phonon coupling with its ground state, Boltzmann resistivity and Eliashberg equations (20 atoms, 4×4×4 k-mesh, 2×2×2 q-mesh, 10×10×10 fine k- and q-mesh): 38 min on 60 vCPUs (Intel Xeon).", "Together these used 39 vCPU-hours."]}}